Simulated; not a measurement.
{"formula": "CrI2Br", "space_group": "C2/m", "property": "Bader charges", "method": {"name": "r²SCAN+U+rVV10 (U = 1 eV on Cr), with Bader's analysis of the density", "program": "our DFT code", "known_error": "In our tests on over 100 crystals, our DFT code's and VASP's mean charges of an element differed by 0.01 e in the median, and by about 0.3 e at most, in perchlorates, where our DFT code's match a calculation with all the electrons."}, "notes": ["A Bader charge is not an oxidation state: in a salt it's usually smaller, and in an alloy it also counts how the atoms share the space.", "Our own script averages the atoms' charges, and gives any maximum of the density on a bond between two like atoms of a non-metal or metalloid to those atoms.", "The values leave out spin–orbit coupling.", "The remaining notes are on the crystal's structure and ground state.", "In our tests on five chlorides and bromides, the gap in r²SCAN with a U was up to 1.5 eV too narrow.", "r²SCAN+U+rVV10 can choose the wrong magnetic order, or give one to a crystal that really has none."], "structure": {"cell": {"a": 6.848, "b": 11.48, "c": 6.944, "beta": 108.26}, "sites": [["Cr", "4g", 0, 0.1612, 0], ["I", "8j", 0.2516, 0.1741, 0.7632], ["Br", "4i", 0.2078, 0, 0.2202]], "relaxed_in": "r²SCAN+U+rVV10 (U = 1 eV on Cr)", "starting_structure": "a calculated one from the Open Quantum Materials Database"}, "values": {"mean_charges_e": {"Cr": 1.32, "I": -0.39, "Br": -0.54}, "mean_basin_volumes_Å3": {"Cr": 11.1, "I": 41.6, "Br": 34.9}}, "ground_state": {"method": "r²SCAN+U+rVV10", "program": "our DFT code", "energy_above_hull_meV_per_atom": 9, "magnetic_order": "ferromagnetic"}, "run_times": {"this_property": ["Our DFT code, r²SCAN+U+rVV10 single point with Bader charges (8 atoms, 192 k-points, spin-polarised): 60 s on 16 vCPUs (Intel Xeon)."]}}